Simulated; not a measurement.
{"title": "Selective deposition: Hf(OiPr)₄ [tetraisopropoxohafnium] on a layer of the inhibitor aniline on bare W(110)", "layer": {"each_molecule_binds_by": "aniline → C₆H₆N* + ½ H₂", "molecules_in_the_full_cell": 4, "molecules_per_nm2": 2.7, "note": "The layer is taken as given here, whether or not it would form and last at a process's temperature."}, "notation": "A star marks what is bound to the surface, and an inhibitor's group is written as its formula in square brackets.", "series": [{"series": "Selective deposition: Hf(OiPr)₄ [tetraisopropoxohafnium] on a layer of aniline on each surface", "what_changes": "the surface"}, {"series": "Selective deposition: each precursor on a layer of aniline on bare W(110)", "what_changes": "the precursor"}, {"series": "Selective deposition: Hf(OiPr)₄ [tetraisopropoxohafnium] on a layer of each inhibitor on bare W(110)", "what_changes": "the inhibitor"}], "method": {"slab": "The slab was cut from the bulk crystal, with 4 atomic layers. The lowest 2 are held at the bulk's places. Its pattern was then repeated in a wider cell. Learned potentials proposed the layer's packing. For this record DFT relaxed all but the 42 held atoms of the slab's 136 (W₈₄C₂₄H₂₄N₄), in a periodic cell of 12.94 by 12.94 Å at 118° (1.48 nm²) that is 30 Å high. Those atoms and that height are the full layer's.", "dft": "Plane-wave PAW DFT, with a cutoff of 540 eV (around which the plane waves fade out), a 2×2 mesh of k-points shifted from Γ by 0.5 and 0.5 of a step, Gaussian smearing of 0.2 eV and a dipole correction. Each gas is one molecule in a box, at the same cutoff. Structures were converged on r²SCAN+rVV10's own forces, to 0.05 eV/Å, or at worst 0.1, unless a doubt says otherwise, by our optimiser, in which a learned potential only chooses the next point. Each energy is then a single point with a search for lower electronic states, magnetic ones included. The values in optB88-vdW and rev-vdW-DF2 are such single points on r²SCAN+rVV10's structures, and not those methods' own minima or saddles.", "search": "The structures were proposed by the potential PET-MAD (PET-MAD-S 1.6, learned from r²SCAN without spin), with D3(BJ) added. For binding, the whole precursor was dropped on the layer from up to 32 starts, and the lowest were briefly annealed with the layer. A reaction's own start counts as bound too, unless the potential's way in to it has a hump that would hinder it. A lower start behind such a hump is noted, or listed as a reaction if it binds by over 1.8 eV. Each search's energies count from the lowest, in DFT, of a few forms of the layer alone, among them any lower one that it had itself made. These reactions were searched, unless a note says otherwise: the sort that is fastest on the clean face and up to two others, at the roomiest places that the layer leaves, and the likeliest of a few sorts of attack on the inhibitor. For each, the precursor was lowered into the layer from up to 32 starts, held with its bonds half made, and annealed. The lowest structures were climbed to saddles, or scanned along those bonds. Where the top was low, the precursor was also drawn back out by stages, to look for a higher point on its way in. DFT then converged the best path's top and its products, but didn't follow the path between them. A saddle has a negative curvature in DFT along the reacting bonds, and may have soft unstable motions besides. Where none was reached, the top is a structure that springs held, without the springs' energy, which can lie above or below the true saddle. Where the way in has a top too, the values are for the one whose free energy at 500 K is estimated to be higher, and each rate takes whichever is higher by its own method and temperature. A second learned potential also annealed some of the best structures, and its structure is used where DFT found that clearly lower. A lower pose or path, or another reaction altogether, may exist.", "states": "All of these are r²SCAN+rVV10's, unless a key names another method. An atom's number is its place in the cell, and a bonded neighbour is any atom within about 1.3 times the sum of the covalent radii, which at a saddle can be a mere contact. Energies count from the surface before the step, with any arriving gas far away. The dipole is the whole cell's, and is positive where its positive end is on top. The room above a site is the mean distance to the inhibitors' nearest heavy atom from points 1.5, 3 and 4.5 Å above it, each counted up to 6 Å. Positions are those of the precursor and the atoms that hold it, with the vacuum along +z.", "rates": "Rates are by transition-state theory, from each named method's energies on r²SCAN+rVV10's structures, with a value for each temperature. The spread is the range of the methods' logarithms. rev-vdW-DF2 and optB88-vdW are close kin, so their agreement shows little. Gases are ideal, with their translation, rigid rotation, symmetry number and spin. Estimated vibrations come from a rule of ours, which turns a gas's rigid motions into soft vibrations and is fitted to calculated ones, so their prefactors are only typical ones. On 919 calculated states, most of them outside that fit, it misses the free energy's thermal part by 12% on average (about 13-fold in a rate at 280 °C), and by far more with bulky ligands, so it's shifted to match a like calculated state where there is one. For a bulky precursor that is bonded or reacting on an insulator's layer, that shift instead comes from fits of ours to how tightly its structure is held, made on about 4,000 calculated states. With each face left out in turn, they miss those states' thermal part by 5% on average (about threefold in a rate at 250 °C). They're less sure in the most crowded states, and at a top that is no saddle. On a conductor's layer the same fits are used, and are less sure, since they were made on insulators. They're corrected there by half of their mean miss on the clean face, for that precursor or else for others. Every site is taken to cover 0.2 nm², to match the calculated one, to ignore its neighbours and to trap each molecule that strikes it while it's empty. Desorption follows from that by detailed balance. “At once” marks a constant over kT/h, about 10¹³ s⁻¹, where this theory fails and no spread is given. A reaction's rate is how fast an unreacted site is converted for good, if that were its only reaction. A product can fall back until its by-product leaves, or until a further step uses it up, which is assumed to take a second. Only the time that a site spends unreacted is counted, so a rate can exceed that step's. An H atom that splits off an arriving molecule on a metal is assumed not to return. The rate includes the wait for a molecule, so it can't exceed the collisions, and methods that all reach that limit may still differ on the barrier. Tunnelling, other conformers and a weakly bound molecule's free gliding are left out, so the spread isn't the whole error. These are single steps on an ideal face, and not rates of growth."}, "known_errors": ["A second check judged r²SCAN+rVV10's mean errors by pass marks that we fixed beforehand. Its measurements are mostly of small molecules, and its desorptions mostly of weakly bound ones, near 200 K. The 55 free-energy barriers to desorption from metals were 22% off, mostly too high, which passes, but is no better than guessing one value for all (rev-vdW-DF2 was 30% off, mostly too low, and misses). Without Au and Ag r²SCAN+rVV10's error is 32%, which would miss. The 31 on bare oxides and graphite were 18% off, which passes (rev-vdW-DF2 was 29% off, and misses). The 20 prefactors of desorption were 1.5 decades off, mostly too high, which only just passes, but is no better than guessing one value for all. The 16 free-energy barriers to a first reaction on metals were 26% off, mostly too low, which misses (rev-vdW-DF2 was 26% off, mostly too low, and misses). The 14 free-energy barriers to a layer's decomposition on metals were 51% off, mostly too high, which misses, and is no better than guessing one value for all (rev-vdW-DF2 was 50% off, and misses). The worst was four times too high, in a perfect layer that left its fragments no free site, and 3 more layers gave no value. The 10 chances that a precursor reacts at a collision were 4.2 decades off, too high in 8, which misses, and is no better than guessing one value for all (rev-vdW-DF2 was 4.0 decades off, too high in 8, and misses). About half of those references are our estimates from the dose that saturates a face, whereas the calculation is for its best site. The 12 chances that H₂ or CH₄ reacts at a collision with a metal were 1.6 decades off, too high in 12, which passes (rev-vdW-DF2 was 1.0 decades off, too high in 10, and passes). The 43 full layers' densities were 27% off, which misses. On metals the outcome was right for 42 of 43 molecules that react on heating, and 18 of 27 that leave whole, which misses. Another 5 of its slowest cases hadn't ended. No rate was checked for a precursor of Mo, Ru or Hf, on a native oxide, or for any precursor on a layer.", "The layer is one packing in a small periodic cell, on an ideal slab, and a missing molecule repeats in every cell. A real layer has a range of gaps, and boundaries and dirt, and can spread aside to make room. A co-reactant can also change it, as by hydrolysing a silane's remaining ligands. So these numbers don't say whether a real film grows. No barrier in a layer has been checked against a measurement.", "Forty cases on layers were searched again, from another seed and with twice the effort. In r²SCAN+rVV10, 76 bound states moved by 0.06 eV on average (5% of the binding), and three were lower by 0.2 to 0.9 eV. 126 reactions' tops moved by 0.15 eV (13% of their mean distance from the gas's level): 12 were lower by 0.2 to 1.3 eV, and 14 higher by 0.2 to 1.0. Both searches share their potentials and their rules for sites, and can miss the same path.", "Outside the rates, energies are electronic ones, extrapolated to no smearing, with no zero-point, thermal or entropy terms and no spin–orbit coupling. They hold for this slab and coverage, and the slab's size wasn't varied for this case.", "These are calculated steps on ideal slabs, and no forecast of whether or where a film grows, even where the methods agree. A rule that we built on such steps called 22 of 50 published cases of selective deposition rightly (44%), where always saying “no selectivity” gets 25."], "on_the_full_layer": {"the_layer_alone": {"room_above_the_roomiest_site_Å": 2.6, "work_function_eV": 3.13, "dipole_e_Å": 1.58}, "binding": {"value": {"quantity": "adsorption energy of the whole precursor, which is negative where it binds", "eV": {"r²SCAN+rVV10": -1.38, "optB88-vdW": -1.62, "rev-vdW-DF2": -1.17}, "agreement": "The slab's 3 methods with dispersion agree on the sign, and span 0.45 eV, or 33% of r²SCAN+rVV10's value."}, "held_by": "no bond or hydrogen bond, going by distances", "shortest_distances_Å": {"its H to an inhibitor's H": 2.12}, "height_of_its_Hf_above_the_undisturbed_layer's_highest_heavy_atom_Å": 1.2, "bader_charge_of_the_bound_molecule_e": -0.03}, "reactions": [{"sort": "scission of its Hf–OiPr bond", "equation": "Hf(OiPr)₄ → Hf(OiPr)₃* + OiPr*", "outcome": "DFT converged a saddle, which in the learned potential leads from the whole precursor to the products. On the way in between the inhibitors, the potential found no hump that lay above both its own top of the reaction and a level 1.1 eV under the gas.", "values": [{"quantity": "energy of the saddle, from the layer and the gas apart", "eV": {"r²SCAN+rVV10": 0.06, "optB88-vdW": 0.07, "rev-vdW-DF2": 0.46}, "agreement": "The slab's 3 methods with dispersion agree on the sign, and span 0.40 eV, about a value near zero."}, {"quantity": "barrier, from the bound precursor to the saddle", "eV": {"r²SCAN+rVV10": 1.44, "optB88-vdW": 1.69, "rev-vdW-DF2": 1.64}, "agreement": "The slab's 3 methods with dispersion span 0.25 eV, or 17% of r²SCAN+rVV10's value."}, {"quantity": "that top less the same reaction's on the clean face, each from its own reactants apart, in its own cell and at its own best site, which needn't be the same one", "eV": {"r²SCAN+rVV10": 3.54, "optB88-vdW": 3.12, "rev-vdW-DF2": 3.36}, "agreement": "The slab's 3 methods with dispersion agree on the sign, and span 0.42 eV, or 12% of r²SCAN+rVV10's value."}, {"quantity": "reaction energy with all the products on the surface, from the layer and the gas apart", "eV": {"r²SCAN+rVV10": -0.81, "optB88-vdW": -0.7, "rev-vdW-DF2": -0.34}, "agreement": "The slab's 3 methods with dispersion agree on the sign, and span 0.47 eV, or 58% of r²SCAN+rVV10's value."}], "states": [{"state": "the reaction's top", "energy_eV": 0.06, "lengths_Å": {"Hf137–O141": 2.93, "Hf137–W68": 4.21, "O141–W73": 2.66}, "height_of_its_Hf_above_the_undisturbed_layer's_highest_heavy_atom_Å": -0.4, "bonded_neighbours_Å": {"W68": "N111 2.22, 10 W at 2.71 to 3.29", "W73": "10 W at 2.69 to 3.19", "Hf137": "O152 1.90, O163 1.91, O174 1.93, N111 2.20, H118 2.31", "O141": "C139 1.41"}, "bader_charges_e": {"W68": 0.36, "W73": 0.22, "Hf137": 2.6, "O141": -1.21}, "work_function_eV": 2.93, "dipole_e_Å": 1.74}, {"state": "the products on the surface", "energy_eV": -0.81, "lengths_Å": {"Hf137–O141": 4.61, "Hf137–W68": 4.2, "O141–W73": 1.95}, "height_of_its_Hf_above_the_undisturbed_layer's_highest_heavy_atom_Å": -0.7, "bonded_neighbours_Å": {"W68": "N111 2.27, 10 W at 2.70 to 3.28", "W73": "O141 1.95, 10 W at 2.68 to 3.33", "Hf137": "O174 1.92, O163 1.93, O152 1.95, N111 2.28, C91 2.49", "O141": "C139 1.43, W73 1.95"}, "bader_charges_e": {"W68": 0.34, "W73": 0.52, "Hf137": 2.58, "O141": -1.17}, "work_function_eV": 2.97, "dipole_e_Å": 1.7}]}, {"sort": "scission of one of its C–H bonds", "equation": "Hf(OiPr)₄ → C₁₂H₂₇HfO₄* + H*, by C–H scission", "outcome": "DFT converged a saddle, which in the learned potential leads from the whole precursor to the products. On the way in between the inhibitors, the potential found no hump that lay above both its own top of the reaction and a level 1.1 eV under the gas.", "values": [{"quantity": "energy of the saddle, from the layer and the gas apart", "eV": {"r²SCAN+rVV10": -0.02, "optB88-vdW": -0.06, "rev-vdW-DF2": 0.26}, "agreement": "The slab's 3 methods with dispersion disagree on the sign, and span 0.32 eV."}, {"quantity": "barrier, from the bound precursor to the saddle", "eV": {"r²SCAN+rVV10": 1.36, "optB88-vdW": 1.57, "rev-vdW-DF2": 1.43}, "agreement": "The slab's 3 methods with dispersion span 0.21 eV, or 15% of r²SCAN+rVV10's value."}, {"quantity": "that top less the same reaction's on the clean face, each from its own reactants apart, in its own cell and at its own best site, which needn't be the same one", "eV": {"r²SCAN+rVV10": 3.34, "optB88-vdW": 2.81, "rev-vdW-DF2": 3.03}, "agreement": "The slab's 3 methods with dispersion agree on the sign, and span 0.53 eV, or 16% of r²SCAN+rVV10's value."}, {"quantity": "reaction energy with all the products on the surface, from the layer and the gas apart", "eV": {"r²SCAN+rVV10": -1.02, "optB88-vdW": -0.94, "rev-vdW-DF2": -0.62}, "agreement": "The slab's 3 methods with dispersion agree on the sign, and span 0.40 eV, or 39% of r²SCAN+rVV10's value."}], "states": [{"state": "the reaction's top", "energy_eV": -0.02, "lengths_Å": {"C138–H142": 1.45, "H142–W73": 2.13, "C138–W76": 2.9}, "height_of_its_Hf_above_the_undisturbed_layer's_highest_heavy_atom_Å": 0.9, "bonded_neighbours_Å": {"W76": "10 W at 2.63 to 3.18", "C138": "H144 1.09, H143 1.11, C139 1.54, W77 2.50", "H142": "W77 1.83, W73 2.13"}, "bader_charges_e": {"W73": 0.31, "W76": 0.09, "C138": -0.21, "H142": -0.15}, "work_function_eV": 2.79, "dipole_e_Å": 1.85}, {"state": "the products on the surface", "energy_eV": -1.02, "lengths_Å": {"C138–H142": 2.67, "H142–W73": 1.9, "C138–W76": 2.57}, "height_of_its_Hf_above_the_undisturbed_layer's_highest_heavy_atom_Å": 0.7, "bonded_neighbours_Å": {"W73": "H142 1.90, N111 2.47, 10 W at 2.67 to 3.16", "C138": "H144 1.10, H143 1.14, C139 1.55, W77 2.27, W76 2.57", "H142": "W73 1.90, W77 1.92, W74 1.99"}, "bader_charges_e": {"W73": 0.39, "W76": 0.19, "C138": -0.34, "H142": -0.48}, "work_function_eV": 2.84, "dipole_e_Å": 1.8}]}, {"sort": "an attack at the inhibitor's own N–H", "equation": "[C₆H₅N]H* + Hf(OiPr)₄ → [C₆H₅N]Hf(OiPr)₃* + iPrOH"}], "rates": {"celsius": [150, 250, 350], "gas_pressure_Pa": 10, "log10_collisions_with_a_site_per_second": [4.1, 4.1, 4.0], "the_whole_molecule": {"vibrations": "estimated", "entropy_of_adsorption_J_per_mol_K_at_250_C_and_1_bar": -230, "desorption": {"log10_prefactor_per_second_at_250_C": 19.9, "arrhenius_activation_energy_eV_at_250_C": {"r²SCAN+rVV10": 1.26, "rev-vdW-DF2": 1.06, "optB88-vdW": 1.51}, "log10_rate_constant_per_second": {"r²SCAN+rVV10": [4.8, 7.7, 9.6], "rev-vdW-DF2": [7.2, 9.7, 11.3], "optB88-vdW": [1.9, 5.3, 7.6], "spread": [5.3, 4.4, 3.7]}}, "log10_share_of_sites_taken_if_it_did_not_react": {"r²SCAN+rVV10": [-0.8, -3.6, -5.6], "rev-vdW-DF2": [-3.1, -5.6, -7.3], "optB88-vdW": [0.0, -1.3, -3.6], "spread": [3.1, 4.3, 3.7]}}, "reactions": [{"equation": "Hf(OiPr)₄ → Hf(OiPr)₃* + OiPr*", "vibrations": "estimated", "over_its_transition_state_from_the_bound_molecule": {"log10_prefactor_per_second_at_250_C": 9.8, "log10_rate_constant_per_second": {"r²SCAN+rVV10": [-6.4, -3.3, -1.2], "rev-vdW-DF2": [-8.8, -5.2, -2.8], "optB88-vdW": [-9.4, -5.8, -3.3], "spread": [3.0, 2.5, 2.1]}}, "log10_rate_per_site_per_second_if_it_were_the_only_reaction": {"r²SCAN+rVV10": [-10.0, -11.7, -12.9], "rev-vdW-DF2": [-15.6, -16.3, -16.7], "optB88-vdW": [-13.5, -12.8, -13.8], "spread": [5.6, 4.6, 3.8]}}, {"equation": "Hf(OiPr)₄ → C₁₂H₂₇HfO₄* + H*, by C–H scission", "vibrations": "estimated", "over_its_transition_state_from_the_bound_molecule": {"log10_prefactor_per_second_at_250_C": 10.2, "log10_rate_constant_per_second": {"r²SCAN+rVV10": [-3.9, -1.2, 0.7], "rev-vdW-DF2": [-4.7, -1.9, 0.1], "optB88-vdW": [-6.3, -3.2, -1.0], "spread": [2.4, 2.0, 1.7]}}, "log10_rate_per_site_per_second_if_it_were_the_only_reaction": {"r²SCAN+rVV10": [-4.6, -4.8, -5.0], "rev-vdW-DF2": [-7.9, -7.5, -7.2], "optB88-vdW": [-6.3, -4.5, -4.7], "spread": [3.3, 3.0, 2.5]}}, {"equation": "[C₆H₅N]H* + Hf(OiPr)₄ → [C₆H₅N]Hf(OiPr)₃* + iPrOH, where the inhibitor's group is in square brackets", "vibrations": "estimated", "over_its_transition_state_from_the_bound_molecule": {"log10_prefactor_per_second_at_250_C": 10.3, "arrhenius_activation_energy_eV_at_250_C": {"r²SCAN+rVV10": 0.8, "rev-vdW-DF2": 0.9, "optB88-vdW": 0.91}, "log10_rate_constant_per_second": {"r²SCAN+rVV10": [0.8, 2.6, 3.9], "rev-vdW-DF2": [-0.5, 1.6, 3.0], "optB88-vdW": [-0.6, 1.5, 2.9], "spread": [1.4, 1.1, 1.0]}}, "log10_reverse_rate_constant_per_second": {"r²SCAN+rVV10": [6.3, 7.7, 8.6], "rev-vdW-DF2": [7.2, 8.4, 9.2], "optB88-vdW": [7.1, 8.3, 9.2], "spread": [0.9, 0.7, 0.6]}, "desorption_of_its_by_product": {"log10_prefactor_per_second_at_250_C": 18.7, "arrhenius_activation_energy_eV_at_250_C": {"r²SCAN+rVV10": 0.85, "rev-vdW-DF2": 0.72, "optB88-vdW": 0.88}, "log10_rate_constant_per_second": {"r²SCAN+rVV10": [8.5, 10.4, 11.7], "rev-vdW-DF2": [10.1, 11.7, 12.8], "optB88-vdW": [8.2, 10.2, 11.5], "spread": [1.9, 1.5, 1.3]}}, "log10_chance_that_a_colliding_molecule_reacts_before_it_leaves": {"r²SCAN+rVV10": [-4.0, -5.1, -5.8], "rev-vdW-DF2": [-7.7, -8.1, -8.3], "optB88-vdW": [-2.5, -3.8, -4.7], "spread": [5.2, 4.3, 3.6]}, "log10_rate_per_site_per_second_if_it_were_the_only_reaction": {"r²SCAN+rVV10": [0.0, -1.0, -1.8], "rev-vdW-DF2": [-3.6, -4.0, -4.3], "optB88-vdW": [-0.6, 0.2, -0.7], "spread": [3.6, 4.2, 3.6]}}]}}, "run_times": ["annealing of the layer with the learned potential PET-MAD and D3(BJ), 2 runs (123 to 136 atoms): 211 to 296 s each on 16 vCPUs (AMD EPYC, Intel Xeon).", "search for the precursor's poses on the layer with the learned potential PET-MAD and D3(BJ), 2 runs (168 to 181 atoms): 691 to 1,143 s each on 16 vCPUs (AMD EPYC, Intel Xeon).", "search for the precursor's reaction in the layer with the learned potential PET-MAD and D3(BJ), 4 runs (168 to 181 atoms): 2,714 to 4,101 s each on 16 vCPUs (Intel Xeon).", "r²SCAN+rVV10 relaxation of a molecule in the DFT code, with the learned potential PET-MAD choosing the steps (45 atoms): 133 s on 16 vCPUs (AMD EPYC).", "r²SCAN+rVV10 single point of a molecule in the DFT code, with a search for lower electronic states (45 atoms): 87 s on 16 vCPUs (AMD EPYC).", "r²SCAN+rVV10 relaxation, with the learned potential PET-MAD choosing the steps, 19 runs (123 to 181 atoms): 91 to 1,637 s each on 16 vCPUs (AMD EPYC, Intel Xeon).", "anneals by molecular dynamics, and relaxations with a learned potential, and not DFT, 9 runs (168 to 181 atoms): 53 to 211 s each on one shared H100.", "r²SCAN+rVV10 single point, with a search for lower electronic states, 13 runs (123 to 181 atoms): 1,085 to 5,910 s each on 16 vCPUs (AMD EPYC, Intel Xeon).", "r²SCAN+rVV10 search for a saddle in the DFT code, with the learned potential PET-MAD choosing the steps, 8 runs (168 to 181 atoms): 417 to 3,890 s each on 16 vCPUs (AMD EPYC, Intel Xeon).", "r²SCAN+rVV10 relaxation of a molecule in the DFT code, with the learned potential PET-MAD choosing the steps (12 atoms): 23 s on 8 vCPUs (AMD EPYC).", "r²SCAN+rVV10 single point of a molecule in the DFT code, with a search for lower electronic states (12 atoms): 27 s on 8 vCPUs (AMD EPYC).", "rev-vdW-DF2 single point, with a search for lower electronic states, 13 runs (123 to 181 atoms): 545 to 3,302 s each on 16 vCPUs (AMD EPYC, Intel Xeon).", "optB88-vdW single point, with a search for lower electronic states, 13 runs (123 to 181 atoms): 765 to 2,939 s each on 16 vCPUs (AMD EPYC, Intel Xeon).", "rev-vdW-DF2 single point of a molecule in the DFT code, with a search for lower electronic states (45 atoms): 51 s on 16 vCPUs (AMD EPYC).", "optB88-vdW single point of a molecule in the DFT code, with a search for lower electronic states (45 atoms): 54 s on 16 vCPUs (AMD EPYC).", "rev-vdW-DF2 single point of a molecule in the DFT code, with a search for lower electronic states (12 atoms): 20 s on 8 vCPUs (AMD EPYC).", "optB88-vdW single point of a molecule in the DFT code, with a search for lower electronic states (12 atoms): 20 s on 8 vCPUs (AMD EPYC)."]}